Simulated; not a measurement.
{"formula": "CaWO4", "space_group": "I4_1/a", "property": "lattice thermal conductivity", "of": {"temperature_K": 600}, "method": {"name": "the phonons' Boltzmann equation with three-phonon, four-phonon and isotope scattering, and wave-like tunnelling between branches, on forces from r²SCAN", "program": "The DFT code, phono3py 4.13 and FourPhonon 1.3, with our own scripts for the force constants", "known_error": "In our test of r²SCAN near 300 K on 7 crystals with such strongly damped phonons, it was typically a factor of 1.4 from the measured value, and mostly too low."}, "notes": ["The conductivity is a mean over directions, for the perfect lattice as it is at 0 K, whether or not that survives to this temperature.", "The force constants were fitted to the forces in 118 randomly displaced supercells, with Born charges found by perturbation theory with r²SCAN.", "The strongest bonds set the cubic forces' share, which says little of a loosely held atom.", "The carriers' medians are weighted by the heat that each mode carries, and that of the free path needn't be the product of the other two. These medians follow whichever modes still carry the heat, so more scattering can raise them.", "Branches are counted from the lowest at each wavevector.", "The phonons' mesh has 810 wavevectors, and a listed mode's share of the heat is that of all its equivalent wavevectors together. The modes nearest Γ also stand for the longer waves that the mesh misses, so their shares, and those of the lowest frequencies, depend on the mesh.", "Tunnelling between branches is in the conductivity, and is left out of the shares of the heat and of the medians. Tunnelling isn't calculated again for any figure in grains, with one isotope or without four-phonon scattering.", "The grains' walls are taken to scatter every phonon.", "Wavevectors q are in the reciprocal axes of the conventional cell.", "The values leave out spin–orbit coupling.", "The remaining notes are on the crystal's structure and ground state.", "In a wide-gap oxide of Ti, V, Nb, Ta, Mo or W, the gap in r²SCAN is typically 0 to 15% below the measured edge of absorption, by our tests."], "caution": "Some of these results are doubtful; see the notes after them.", "values": {"conductivity_W_per_m_K": 1.7, "conductivity_by_axis_W_per_m_K": {"a": 1.7, "b": 1.7, "c": 1.7}, "isotopically_pure_conductivity_W_per_m_K": 1.7, "conductivity_in_100_nm_grains_W_per_m_K": 1.6, "lattice_thermal_diffusivity_mm2_per_s": 0.58, "isochoric_heat_capacity_MJ_per_m3_K": 2.91, "heat_carriers": {"median_free_path_nm": 4.2, "median_speed_km_per_s": 2.3, "median_lifetime_ps": 1.9, "percent_of_heat_capacity_that_carries_half_the_heat": 1.7}, "frequency_below_which_heat_is_carried_cm-1": {"50%": 61, "90%": 335}, "percent_of_heat_by_frequency_cm-1": {"0 to 100": 68, "100 to 200": 9, "200 to 300": 10, "300 to 400": 7, "400 to 500": 1, "500 to 600": 0, "600 to 700": 0, "700 to 800": 1, "over 800": 4}, "percent_of_heat_by_branch": {"1": 18, "2": 24, "3": 22, "4": 4, "5": 2, "6": 2, "7 to 36": 28}, "modes_that_carry_the_most_heat": [{"branch": 3, "at": "q = (1/9, 0, 0)", "equivalent_wavevectors": 4, "frequency_cm-1": 35, "speed_km_per_s": 5.0, "lifetime_ps": 8.0, "percent_of_heat": 4.3}, {"branch": 3, "at": "q = (1/9, 0, 1/5)", "equivalent_wavevectors": 8, "frequency_cm-1": 41, "speed_km_per_s": 4.3, "lifetime_ps": 4.8, "percent_of_heat": 3.1}, {"branch": 2, "at": "q = (1/9, 0, 0)", "equivalent_wavevectors": 4, "frequency_cm-1": 17, "speed_km_per_s": 3.4, "lifetime_ps": 10.0, "percent_of_heat": 2.6}, {"branch": 3, "at": "q = (0, 0, 1/5)", "equivalent_wavevectors": 2, "frequency_cm-1": 26, "speed_km_per_s": 4.3, "lifetime_ps": 16, "percent_of_heat": 2.5}, {"branch": 2, "at": "q = (1/9, 0, 1/5)", "equivalent_wavevectors": 8, "frequency_cm-1": 26, "speed_km_per_s": 2.7, "lifetime_ps": 9.5, "percent_of_heat": 2.5}, {"branch": 2, "at": "q = (1/9, 1/9, 0)", "equivalent_wavevectors": 4, "frequency_cm-1": 24, "speed_km_per_s": 3.5, "lifetime_ps": 9.8, "percent_of_heat": 2.2}, {"branch": 1, "at": "q = (1/9, 0, 1/5)", "equivalent_wavevectors": 8, "frequency_cm-1": 21, "speed_km_per_s": 2.5, "lifetime_ps": 7.7, "percent_of_heat": 1.8}, {"branch": 1, "at": "q = (1/9, 0, 0)", "equivalent_wavevectors": 4, "frequency_cm-1": 16, "speed_km_per_s": 2.3, "lifetime_ps": 14, "percent_of_heat": 1.6}], "heat_capacity_weighted_anharmonic_linewidth_percent_of_frequency": 5.6, "cubic_forces_at_classical_thermal_displacements_percent_of_harmonic": 20, "four_phonon_percent_of_heat_carrying_phonons_scattering": 11, "tunnelling_percent_of_conductivity": 29}, "structure": {"origin_choice": 2, "cell": {"a": 5.243, "c": 11.342}, "sites": [["Ca", "4a", 0, 0.25, 0.125], ["W", "4b", 0, 0.25, 0.625], ["O", "16f", 0.1533, 0.0086, 0.711]], "relaxed_in": "r²SCAN", "starting_structure": "a measured one from the Crystallography Open Database"}, "ground_state": {"method": "r²SCAN", "program": "dft", "energy_above_hull_meV_per_atom": 0, "magnetic_order": "none"}, "notes_on_the_results": {"notes": ["The conductivity would be 10% higher without four-phonon scattering, and 1% lower in the relaxation-time approximation.", "Our own correction for the longest sound waves, which phono3py's mesh samples poorly, gives 8% of the conductivity.", "At 600 K its phonons are strongly damped. Heat then also shifts their frequencies, which is left out, and can change the value by a third or more.", "A separate calculation of its harmonic spectrum, by frozen waves, found no imaginary mode at its own wavevectors.", "The remaining notes are on the crystal's structure and ground state.", "An estimate puts this formula's other structure higher. It rests on a stored DFT result in the DFT code's r²SCAN+rVV10, shifted by a fit to the scale of the DFT code's r²SCAN. Only the shift depends on a structure that a learned potential relaxed."]}, "run_times": {"this_property": ["Drawing of randomly displaced supercells: 2 s on 4 vCPUs (AMD EPYC).", "r²SCAN single point, 98 runs: from 9 s (36 atoms, 2×2×2 k-mesh) to 34 s (48 atoms, 2×2×2 k-mesh) on 4 vCPUs, summing to 36 min.", "r²SCAN single point, 24 runs: from 7 s (60 atoms, 6 k-points) to 13 s (60 atoms, 12 k-points) on 16 vCPUs (AMD EPYC), summing to 3.7 min.", "r²SCAN DFPT permittivity and Born charges with their ground state (12 atoms, 75 k-points, 75-point k-mesh for the density and further k-points of its own for the field's response): 5 s on 16 vCPUs (AMD EPYC).", "phono3py and FourPhonon, phonon Boltzmann transport with three-phonon scattering and randomly sampled four-phonon processes, after a fit of force constants to given forces (12 atoms, 810 three-phonon q-points): 4.1 min on 16 vCPUs (AMD EPYC).", "Together these used 4.5 vCPU-hours."]}}